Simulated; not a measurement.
{"formula": "C9H16N3O2P", "space_group": "P2_1", "property": "orbital make-up of the electronic states", "method": {"name": "r²SCAN+rVV10, with Löwdin's projections of the states", "program": "our DFT code", "known_error": "In our tests on 61 crystals, our DFT code and VASP agreed within 0.05 eV on a centre and 1 point on a share nine times in ten, but another choice of orbitals often changes a share by 10 to 60% of itself, and typically moves a centre by 0.1 eV, or by 0.3 for an early metal's d and 0.7 for a metal's p."}, "notes": ["Our DFT code projects the states on free atoms' orbitals, made orthogonal by Löwdin's method, and our own script averages over energy, so counts and shares are approximate.", "A shell's centre is the mean energy of the middle 80% of its filled states, over all its element's atoms, and its marks are the means around their 10% and 90% points. Its count includes its share of the bonds, so a formally empty shell has one too.", "What a shell has below the lowest energy that is counted, as in the 2s bands of N, O and F, is left out, so its count can be short.", "Energies are from the valence-band top, and states are counted down to −12 eV. A shell may have gaps between its marks, so its centre is a mean and needn't be a level. Weight in a distant band can pull a mark far out, and the centre too.", "The shares of the highest filled and the lowest empty state are means over any states that are degenerate with them. Those within 0.3 eV can differ, since a flatter band nearby can outweigh that state.", "The rest of the states lies in shells that aren't named, such as most elements' outer s, or in no orbital, as between the atoms.", "The remaining notes are on the crystal's structure and ground state.", "In a crystal of molecules, the gap in r²SCAN+rVV10 was typically 35 to 45% narrower than by G₀W₀ in our tests."], "structure": {"cell": {"a": 6.036, "b": 10.377, "c": 8.268, "beta": 99.9}, "sites": [["C", "2a", -0.0076, 0, 0.0954], ["C", "2a", 0.1368, 0.2013, 0.2213], ["C", "2a", 0.1363, 0.0338, 0.6275], ["C", "2a", 0.1581, 0.8411, 0.3809], ["C", "2a", 0.3256, 0.298, 0.2548], ["C", "2a", 0.3308, 0.8223, 0.0956], ["C", "2a", 0.3393, 0.0253, 0.5447], ["C", "2a", 0.3924, 0.0534, 0.1014], ["C", "2a", 0.468, 0.4219, 0.6583], ["H", "2a", -0.0153, 0.0564, 0.5393], ["H", "2a", 0.0203, 0.8608, 0.4461], ["H", "2a", 0.0538, 0.5002, 0.0392], ["H", "2a", 0.1528, 0.5334, 0.8551], ["H", "2a", 0.1078, 0.9426, 0.6872], ["H", "2a", 0.1644, 0.111, 0.7177], ["H", "2a", 0.22, 0.7443, 0.4171], ["H", "2a", 0.2674, 0.3806, 0.3168], ["H", "2a", 0.3083, 0.8243, 0.9617], ["H", "2a", 0.3725, 0.3307, 0.1395], ["H", "2a", 0.3523, 0.4995, 0.6132], ["H", "2a", 0.3744, 0.0491, 0.9672], ["H", "2a", 0.4118, 0.7315, 0.1393], ["H", "2a", 0.3896, 0.3278, 0.6279], ["H", "2a", 0.475, 0.2582, 0.3318], ["H", "2a", 0.483, 0.6264, 0.8531], ["P", "2a", 0.0488, 0.8291, 0.1566], ["O", "2a", 0.0482, 0.7241, 0.7394], ["O", "2a", 0.4997, 0.5996, 0.4168], ["N", "2a", 0.1759, 0.0901, 0.1445], ["N", "2a", 0.3395, 0.9335, 0.4282], ["N", "2a", 0.4746, 0.9291, 0.1647]], "relaxed_in": "r²SCAN+rVV10", "starting_structure": "a measured one from the Crystallography Open Database"}, "values": {"filled_shells": {"C 2p": {"electrons_per_atom": 2.8, "centre_eV": -5.7, "lower_mark_eV": -8.8, "upper_mark_eV": -3.3}, "H 1s": {"electrons_per_atom": 0.6, "centre_eV": -5.56, "lower_mark_eV": -8.8, "upper_mark_eV": -3.2}, "P 3p": {"electrons_per_atom": 2.8, "centre_eV": -2.36, "lower_mark_eV": -6.5, "upper_mark_eV": -0.2}, "O 2p": {"electrons_per_atom": 4.7, "centre_eV": -3.26, "lower_mark_eV": -7.0, "upper_mark_eV": -0.9}, "N 2p": {"electrons_per_atom": 3.2, "centre_eV": -4.66, "lower_mark_eV": -9.6, "upper_mark_eV": -0.3}}, "shares_within_0.3_eV_of_the_valence_band_top_percent": {"N 2p": 51, "P 3p": 27, "C 2p": 8, "H 1s": 5, "O 2p": 3, "the rest": 8}, "shares_within_0.3_eV_of_the_conduction_band_bottom_percent": {"C 2p": 44, "O 2p": 19, "H 1s": 12, "N 2p": 10, "P 3p": 5, "the rest": 9}, "shares_of_the_highest_filled_state_percent": {"N 2p": 52, "P 3p": 26, "C 2p": 7, "H 1s": 4, "O 2p": 3, "the rest": 8}, "shares_of_the_lowest_empty_state_percent": {"C 2p": 46, "O 2p": 21, "H 1s": 11, "N 2p": 9, "P 3p": 6, "the rest": 8}}, "ground_state": {"method": "r²SCAN+rVV10", "program": "our DFT code", "energy_above_hull_meV_per_atom": 236, "magnetic_order": "none"}, "run_times": {"this_property": ["Our DFT code, r²SCAN+rVV10 single point with density of states (62 atoms, 45 k-points, 420-point k-mesh for the density of states): 4.3 min on 16 vCPUs (Intel Xeon)."]}}